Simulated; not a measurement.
{"formula": "Zr3GaC2", "space_group": "P6_3/mmc", "property": "phonon spectrum", "method": {"name": "harmonic phonons by finite displacements in r²SCAN", "program": "Our DFT code for the forces and phonopy 4.13 for the interpolation, with our own scripts for the force constants and sums", "known_error": "In our tests of r²SCAN, 11 of 136 crystals with a measured structure had an imaginary mode, and in 7 crystals whose lowest mode was at 20i to 73i cm⁻¹, VASP's lay within 9 cm⁻¹ of it."}, "notes": ["The electrons are smeared by 0.15 eV, which weakens any anomaly that comes from the Fermi surface.", "The zone's boundary is listed only where a wave doubles the cell.", "The k-points can move a metal's low modes far: in our tests a denser mesh raised one by half in one metal, and made a large imaginary one real in another.", "A negative frequency is an imaginary one."], "caution": "Some of these results are doubtful; see the notes after them.", "structure": {"cell": {"a": 3.345, "c": 19.485}, "sites": [["Zr", "2a", 0, 0, 0], ["Zr", "4f", "1/3", "2/3", 0.1333], ["Ga", "2b", 0, 0, 0.25], ["C", "4f", "1/3", "2/3", 0.5726]], "relaxed_in": "r²SCAN", "starting_structure": "a calculated one, made by putting other elements into a structure from the Materials Project or the Crystallography Open Database and relaxing it with the learned potential PET-OMat"}, "values": {"has_imaginary_modes": null, "highest_frequency_cm-1": 624, "optical_frequencies_at_gamma_cm-1": [55, 55, 82, 82, 86, 107, 107, 127, 127, 133, 133, 134, 189, 189, 189, 189, 191, 194, 237, 281, 293, 468, 482, 539, 539, 540, 540, 546, 546, 547, 547, 590, 595], "frequencies_at_zone_boundary_cm-1": {"M": [-6, 17, 64, 66, 167, 171, 179, 181, 184, 186, 188, 191, 202, 205, 208, 208, 216, 218, 248, 252, 253, 254, 286, 289, 499, 501, 517, 519, 541, 542, 543, 544, 576, 578, 623, 624], "L": [11, 11, 65, 65, 169, 169, 180, 180, 187, 187, 188, 188, 203, 203, 208, 208, 218, 218, 250, 250, 253, 253, 288, 288, 500, 500, 518, 518, 542, 542, 544, 544, 577, 577, 623, 623], "A": [34, 34, 34, 34, 53, 53, 97, 97, 97, 97, 131, 131, 131, 131, 159, 159, 189, 189, 189, 189, 222, 222, 288, 288, 476, 476, 539, 539, 539, 539, 546, 546, 546, 546, 593, 593]}, "dispersion_cm-1": {"(ζ, 0, 0)": {"ζ = 0": [0, 0, 0, 55, 55, 82, 82, 86, 107, 107, 127, 127, 133, 133, 134, 189, 189, 189, 189, 191, 194, 237, 281, 293, 468, 482, 539, 539, 540, 540, 546, 546, 547, 547, 590, 595], "ζ = 1/4": [69, 82, 84, 85, 117, 130, 135, 138, 141, 157, 160, 166, 172, 194, 201, 201, 201, 201, 204, 222, 236, 248, 272, 277, 492, 495, 537, 539, 542, 544, 545, 546, 557, 558, 581, 581], "ζ = 1/2": [-6, 17, 64, 66, 167, 171, 179, 181, 184, 186, 188, 191, 202, 205, 208, 208, 216, 218, 248, 252, 253, 254, 286, 289, 499, 501, 517, 519, 541, 542, 543, 544, 576, 578, 623, 624]}, "(ζ, ζ, 0)": {"ζ = 0": [0, 0, 0, 55, 55, 82, 82, 86, 107, 107, 127, 127, 133, 133, 134, 189, 189, 189, 189, 191, 194, 237, 281, 293, 468, 482, 539, 539, 540, 540, 546, 546, 547, 547, 590, 595], "ζ = 1/3*": [59, 59, 68, 68, 169, 175, 195, 196, 196, 200, 200, 209, 218, 218, 219, 219, 224, 237, 252, 256, 258, 258, 258, 258, 508, 508, 511, 511, 558, 561, 581, 581, 582, 582, 593, 596], "ζ = 1/2": [-6, 17, 64, 66, 167, 171, 179, 181, 184, 186, 188, 191, 202, 205, 208, 208, 216, 218, 248, 252, 253, 254, 286, 289, 499, 501, 517, 519, 541, 542, 543, 544, 576, 578, 623, 624]}, "(0, 0, ζ)": {"ζ = 0": [0, 0, 0, 55, 55, 82, 82, 86, 107, 107, 127, 127, 133, 133, 134, 189, 189, 189, 189, 191, 194, 237, 281, 293, 468, 482, 539, 539, 540, 540, 546, 546, 547, 547, 590, 595], "ζ = 1/4*": [17, 17, 27, 48, 48, 75, 88, 88, 104, 104, 128, 128, 133, 133, 143, 176, 189, 189, 189, 189, 208, 233, 283, 292, 470, 480, 539, 539, 539, 539, 546, 546, 547, 547, 591, 594], "ζ = 1/2": [34, 34, 34, 34, 53, 53, 97, 97, 97, 97, 131, 131, 131, 131, 159, 159, 189, 189, 189, 189, 222, 222, 288, 288, 476, 476, 539, 539, 539, 539, 546, 546, 546, 546, 593, 593]}}, "density_of_states": {"bin_width_cm-1": 40, "percent_of_modes": [1, 7, 5, 7, 19, 16, 11, 1, 0, 0, 0, 0, 8, 14, 9, 2], "percent_imaginary": "<0.1"}, "mean_frequency_cm-1": null, "zero_point_energy_meV_per_atom": null, "vibrational_entropy_J_per_K_mol_atoms": null, "isochoric_heat_capacity_J_per_K_mol_atoms": null}, "ground_state": {"method": "r²SCAN", "program": "our DFT code", "energy_above_hull_meV_per_atom": 0, "magnetic_order": "none"}, "notes_on_the_results": {"notes": ["The force constants are from frozen waves at 8 distinct wavevectors, on a superlattice that is at least 13 Å across. The softest waves were calculated again with more k-points. One more wave was calculated, where the interpolation was imaginary.", "It isn't settled whether any mode is imaginary. The lowest calculated mode is 6i cm⁻¹ at M. That mode's stiffness is within the calculation's noise of zero. It has 94% of its kinetic energy on Ga, and moves the atoms mostly perpendicular to c. Ga moves furthest.", "The sums over the modes don't count as values, since they need every mode to be real, which is in doubt. With every imaginary mode taken as a real one of the same size, the sums over the zone give a mean frequency of 302 cm⁻¹, a zero-point energy of 56.1 meV per atom, and at 298 K an entropy of 23.7 and a heat capacity of 20.3 J/(K·mol of atoms). The lowest gap in the spectrum runs from 293 to 468 cm⁻¹.", "The dispersion's lines are in the reciprocal axes of the conventional cell, and run from Γ up to the wave that doubles the primitive cell. A point with * is interpolated, which is least sure for the lowest branches, and can make a real mode imaginary. Here the interpolation may well make the lowest modes too soft."]}, "run_times": {"this_property": ["Our DFT code, r²SCAN single point (12 atoms, 1,024 k-points): 47 s on 4 vCPUs (Intel Xeon).", "Our DFT code, r²SCAN single point, 63 runs: from 21 s (12 atoms, 2,304 k-points) to 8.3 min (48 atoms, 256 k-points) on 16 vCPUs, summing to 3.5 h.", "Our DFT code, r²SCAN single point, 7 runs (96 atoms, 196 k-points): 5.2 to 10 min each on 32 vCPUs, summing to 54 min.", "phonopy, phonon spectrum and thermal properties from given force constants (12 atoms): 2 s on 4 vCPUs (AMD EPYC).", "phonopy, phonon density of states from given force constants (12 atoms): 1 s on 4 vCPUs (AMD EPYC).", "phonopy, phonon dispersion from given force constants (12 atoms): 2 s on 4 vCPUs (AMD EPYC).", "Together these used 84 vCPU-hours."]}}